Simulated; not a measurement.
{"film": "amorphous InGaZnO₄", "defect": "one added H", "method": "Plane-wave PAW DFT in VASP 6.6.1, with the potentials In_d, Ga_d_GW, Zn, O and H, at 450 eV, in a periodic amorphous cell of about 72 metal atoms, made self-consistent at the one k-point (¼, ¼, ¼). Each run begins with a rough one in PBEsol, which in a charged cell gives a BRMIX warning, as it starts from neutral atoms. Every run is a single point at a structure that r²SCAN relaxed in our DFT code, in a cell that a learned potential had quenched. A defect's structure is a minimum from a search about one site. It needn't be the lowest there, nor its charge the stable one. The cell has one defect for about 100 O, and a uniform background cancels any charge. Its O are matched to the perfect film's by the least movement, which also names any vacant site, and a distance from the defect is from the nearest of that site and its H. r²SCAN and LAK are meta-GGAs, and HSE06 is a screened hybrid. A shift is a core electron's binding energy, as XPS sees it, less its element's mean in the perfect cell. An initial-state shift has no hole, and is that of the depth of r²SCAN's 1s level, for the metals too. A shift with the hole comes from the cost in total energy of taking an electron from one atom's O 1s, In 3d, Ga 2p or Zn 2p shell and out of the cell, while the valence electrons relax, without spin, and the atoms and the other core electrons are held. That cost less the 1s level's depth is set against its mean over eight O, or two atoms of that metal, drawn at random from the perfect cell, and the difference is added to the initial-state shift. A defect's cell is aligned with the perfect one on the levels of the half of the atoms that lie furthest from the defect. The atoms described are any hydroxyl's O, the nearest metal to any H on metal and, where electrons are trapped, the nearby metal or pair of metals whose spheres gain most s electrons in r²SCAN. Beside an H, those must also match the metals that hold the electrons in our DFT code. If that leaves no O or no metal, the most changed one is added, which is that within 4 Å whose 1s level the defect moves most, up or down. In, Ga and Zn count as bonded to O within 2.65, 2.35 and 2.5 Å, and to H within 2.45, 2.2 and 2.25, and H to O within 1.3.", "film's_making": "The film is modelled by 8 cubic, periodic and stoichiometric cells of 168 atoms, with no surface and no hydrogen of their own. A learned potential cooled each from a melt, at 10 K/ps from 1,900 to 700 K, at no pressure. r²SCAN relaxed the cells to zero pressure, though a cube keeps a shear stress of about 1 GPa, and aged them: it put a vacancy (neutral, and +2) or a proton at each O, or a hydride beside each metal atom, relaxed, undid that and relaxed again, and kept any form that was over 0.04 eV lower with no O–O or metal–metal bond. A wider search can still find lower ones. A sputtered or ALD film isn't made so, and its structure may differ.", "known_errors": "An initial-state shift can have the wrong sign beside a defect: in our first 450 or so defects, r²SCAN's hole added 0.4 to 1.0 eV at a hydroxyl, and took 0.3 to 1.0 eV from a metal with trapped electrons, 0.2 ± 0.1 from a hydride's metal and 0.1 ± 0.2 from an O beside a vacancy. Beside a charged defect that was alone, with no free carriers, the shifts would be roughly 0.2 eV higher for each positive charge and lower for each negative one, which can be 100% of them, and that isn't added. The few drawn atoms leave the zero of the shifts with a hole unsure by about 0.04 eV, or 8% of a shift of 0.5 eV. In five defects' cells, a cutoff of 600 eV or four k-points moved r²SCAN's shifts by at most 0.01 eV, or 2% of their mean size. Between gases, such shifts were within about 5% of those of PySCF with all electrons, though each metal had only two or three gases. No larger cell was tried, and no second code has repeated a film.", "lab_check": "Against hydroxyls' measured O 1s shifts in eight crystalline hydroxides and oxyhydroxides, r²SCAN's were 14% (0.16 eV) off on average, mostly too small, which passes our bar of 25%. LAK's and HSE06's were 12% off. In amorphous InGaZnO₄, ZnGa₂O₄ and ZnAl₂O₄, seven separations of O 1s from a metal's line, less the same in that metal's own oxide, were 92% (0.23 eV) off in r²SCAN, which misses that bar, though the sources themselves scatter by 0.1 to 0.3 eV. The shifts of metal–metal bonds in GaSe and InSe had the right sign and were 33% too small, but are too few for a test. No shift at a vacancy or a hydride was checked.", "series": "XPS shifts: added H atoms in amorphous InGaZnO₄", "cell": {"name": "cell 5, site 89", "atoms_with_no_defect": "In24 Ga24 Zn24 O96", "side_Å": 12.84, "film's_density_g/cm³": 5.84}, "charge": "−1", "hydrogen_is": "H on metal", "atoms_within_4_Å_of_the_defect_or_described_below,_by_their_numbers_in_this_cell,_xyz_in_Å": "H 168: 0.00 0.00 0.00; Zn 56: 1.38 -0.46 -0.69; Zn 54: -0.16 1.00 1.44; O 138: -1.01 2.17 -0.27; O 89: 0.18 -0.83 2.29; O 94: -2.38 -0.28 1.08; In 14: -1.34 1.05 -2.11; O 103: 0.54 0.30 -2.66; In 19: -1.07 -2.15 1.31; O 88: 0.60 -2.23 -1.49; O 99: 1.67 1.62 2.06; O 85: 2.69 1.15 -1.09; O 164: 2.93 -0.90 0.69; Zn 61: 2.10 -0.30 2.42; O 127: -2.34 -0.87 -2.20; Ga 25: -3.27 -0.80 -0.51; O 87: -1.52 2.00 2.48; O 122: -2.45 -2.65 -0.20; In 9: -2.92 1.97 0.90; Ga 42: 1.90 1.59 -2.78; O 83: -3.43 1.14 -0.92; In 5: -1.42 -2.86 -2.11; Zn 55: 0.99 -1.51 -3.44; O 82: 0.29 -3.76 0.94; Ga 37: 1.35 -3.62 -0.56; In 21: -0.02 3.83 -0.88; In 4: 3.12 2.30 0.69", "about_this_form": ["This form came from a search for H on metal, which usually isn't the lowest at this charge: in r²SCAN a hydroxyl beside a metal–metal bond is often lower.", "The film doesn't go back once this defect is undone, so its changes include a lasting rearrangement."], "atoms": [{"line": "O 1s of atom 89", "is": "the most changed O within 4 Å", "neighbours_(and_how_many_O_each_metal_has)": "Zn at 1.97 Å (5 O), Zn at 2.00 Å (4 O), Zn at 2.05 Å (4 O), In at 2.07 Å (5 O)", "from_the_defect_Å": 2.44, "in_the_perfect_film": "Zn at 1.95 Å (4 O), Zn at 1.99 Å (5 O), Zn at 2.07 Å (4 O), In at 2.08 Å (5 O)", "moved_from_there_Å": 1.25, "initial-state_shift_in_r²SCAN_eV": -0.74, "of_which_the_change_from_the_perfect_film_eV": -0.66, "shift_with_the_hole_eV": {"r²SCAN": -0.9, "LAK": -0.97, "HSE06": -0.95}}, {"line": "Zn 2p of atom 56", "is": "the nearest metal to an H on metal", "neighbours": "O at 2.09, 2.11, 2.11 and 2.28 Å; H at 1.61 Å; nearest metal Zn at 2.75 Å", "from_the_defect_Å": 1.61, "in_the_perfect_film": "O at 1.99, 2.07, 2.12, 2.17 and 2.21 Å; nearest metal Zn at 2.75 Å", "moved_from_there_Å": 0.09, "initial-state_shift_in_r²SCAN_eV": 0.53, "of_which_the_change_from_the_perfect_film_eV": 0.26, "shift_with_the_hole_eV": {"r²SCAN": 0.13, "LAK": 0.15, "HSE06": 0.1}}], "other_atoms_within_4_Å": {"columns": "the atom (and its neighbours), its distance from the defect in Å, its initial-state shift in r²SCAN, and the change in that from the perfect film, in eV", "rows": ["Zn 54 (4 O and 1 H, was 4 O) 1.77 -0.04 -0.07", "O 138 (In3Zn) 2.41 0.01 -0.28", "O 94 (In3Ga) 2.62 -0.26 -0.05", "In 14 (5 O) 2.72 0.24 -0.09", "O 103 (InGaZn2) 2.73 -0.12 -0.25", "In 19 (5 O) 2.73 -0.21 -0.13", "O 88 (InGaZn2) 2.74 0.19 0.02", "O 99 (InZn3) 3.10 -0.12 -0.14", "O 85 (InGaZn2) 3.12 -0.01 -0.04", "O 164 (InZn3) 3.14 -0.03 0.21", "Zn 61 (4 O) 3.22 -0.15 -0.27", "O 127 (In2GaZn) 3.33 0.21 0.00", "Ga 25 (5 O) 3.41 -0.16 -0.01", "O 87 (InGaZn) 3.53 -0.20 -0.26", "O 122 (In3Ga) 3.61 0.02 0.03", "In 9 (6 O) 3.64 -0.14 -0.14", "Ga 42 (4 O) 3.72 -0.29 -0.10", "O 83 (In2GaZn) 3.73 -0.55 -0.12", "In 5 (5 O) 3.82 0.34 0.04", "Zn 55 (5 O) 3.88 -0.22 -0.06", "O 82 (InGaZn) 3.89 -0.01 -0.02", "Ga 37 (4 O) 3.91 -0.23 0.00", "In 21 (5 O) 3.93 -0.28 -0.09", "In 4 (6 O) 3.94 -0.23 0.00"]}, "initial-state_shifts_in_r²SCAN_of_the_cell's_96_O": {"mean_change_from_the_perfect_film_of_the_13_within_4_Å_eV": -0.12, "greatest_eV": {"here": 0.69, "at_the_same_sites_in_the_perfect_film": 0.68}, "number_over_+0.8_eV": {"here": 0, "at_the_same_sites_in_the_perfect_film": 0}}, "rough_addition_to_the_shifts_beside_the_defect_if_it_were_alone,_with_no_background_or_free_carriers,_as_a_point_charge_in_the_film's_calculated_static_permittivity_eV": -0.2, "mean_seconds_for_one_hole_on_16_vCPUs,_with_the_last_two_starting_from_r²SCAN's_orbitals": {"the start in PBEsol": 249, "r²SCAN": 436, "LAK": 554, "HSE06": 3004}, "run_times": ["r²SCAN ground state, with core levels and field gradients, in VASP, 2 runs (168 to 169 atoms): 502 to 886 s each on 16 vCPUs (AMD EPYC, Intel Xeon).", "single points with a core hole in r²SCAN, then LAK, then HSE06, in VASP, 2 runs (169 atoms): 3,216 to 5,270 s each on 16 vCPUs (AMD EPYC, Intel Xeon).", "LAK ground state, with core levels and field gradients, in VASP (169 atoms): 1,157 s on 16 vCPUs (Intel Xeon).", "HSE06 ground state, with core levels and field gradients, in VASP (169 atoms): 3,266 s on 16 vCPUs (Intel Xeon)."]}